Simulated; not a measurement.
{"material": "amorphous SiO₂/largely crystalline HfO₂ with an oxide layer of Sm, at 10.9×10¹⁴ cations/cm²", "family": "thinner and thicker dipole layers between amorphous silica and largely crystalline hafnia", "design": {"dopant": "Sm", "codopant": null, "share": 50, "cations": 12}, "added_cations_1e14_per_cm2": {"Sm": 10.88}, "method": "Learned potentials made this structure. NEP89 quenched the two films, and PET-MAD relaxed them, and then, with every mass set to 25 u, melted the middle of the stack at 5000 K, held it at 3200 K for 4.5 ps, cooled it to 1400 K in 9 ps and then to 100 K, and relaxed it. r²SCAN in our DFT code at 500 eV (PAW, Γ point, dipole correction) then relaxed it for up to 12 steps, towards 0.12 eV/Å. Atoms tagged 0 stayed where the potentials put them, and those tagged 2 moved as one body. The undoped stacks' and crystalline oxides' values were calculated beforehand in our DFT code, with the same PAW files. A threshold shift is the vacuum step of a blank, which is the same stack with a layer of HfO₂, less this stack's. The learned potential is poor for open 4f shells, so it melted Y in place of Sm, and only the DFT relaxation tells the two apart. There Sm is trivalent, with its 4f electrons held in the core, so their levels are left out of the gap. The blank's layer has as many cations as this one. What HSE06 adds to the blank is taken from a blank with eight. No cell was tested for whether bonds still join the silica to the hafnia.", "check_against_measurements": "At this dose the method failed its check. With La, Al and Y, mean shifts from the blank were 0.37 V off, where predicting no shift gives 0.29, though the three came out in the measured order. From the stack with no layer, which wasn't the check's zero, they were 0.20 V off. The measured values were interpolated or scaled from other doses, and the other elements and quantities are unchecked at this one. No measured shift was compared for Sm.", "limits": "There is no silicon channel, gate metal or fixed charge, and the layer was put at the interface by hand. The potentials have no explicit long-range electrostatics. PET-MAD's energies favour large dipoles more than r²SCAN's do, so it probably exaggerates differences between layers. The slab's free faces can set its gap. The melt's height is fixed by an assumed volume for each oxide, which the added thickness mostly repeats.", "note": "This is one small glass. Its step scatters from glass to glass by 0.6 to 1.2 V, depending on the layer, so only the mean of many is a prediction. A state's shares are as our DFT code divides it among the atoms, and another division would give other shares.", "caution": "Some of these results are doubtful; see the notes after them.", "zero_of_the_shifts": "The blank only adds HfO₂ to HfO₂, which should shift nothing, yet its vacuum step lies 0.41 ± 0.05 V from that of the stack with no layer, for an unknown cause. So the zero of these shifts is unsure by about that much, and those from the blank were mostly more negative than the measured ones.", "threshold_shift_of_all_cells_V": {"mean": -0.687, "standard_error": 0.083, "cells": 125, "mean_from_the_stack_with_no_layer": -0.275}, "r2SCAN": {"vacuum_step_hafnia_less_silica_eV": -1.03, "slab_gap_eV": 3.49, "highest_filled_state_shares": {"O": 0.94, "Si": 0.0, "Hf": 0.01, "Sm": 0.05}, "lowest_empty_state_shares": {"O": 0.52, "Si": 0.0, "Hf": 0.17, "Sm": 0.31}, "threshold_shift_V": -0.826, "largest_force_left_eV_per_angstrom": 0.224, "dopants": {"Sm": {"effective_coordination_number": 5.23, "oxygen_bond_angstrom": 2.313, "share_of_its_oxygens_on_Si": 0.26, "share_of_its_oxygens_on_Hf": 0.42}}, "Si_O_Si_bridges": 45, "oxygens_on_one_Si": 6, "O_O_bonds": 0}, "structure_from_the_learned_potentials": {"cell_angstrom": [10.5, 10.5, 31.0], "elements": "O O Si O O Si O Si Si O O O Si O O O O O O O O O O Si O O O O O Si Si O Si Si O O O O Si O O O O Si Si O Si Si Si O O Si Si O Si O O O Si O O O Si O Si O O Si O O O Si O O Hf O O O Hf O Hf O O O O O O Hf O O Hf O O O O O Hf O Hf O Hf O Hf O Hf Hf O Hf Hf Hf O Hf O O Hf O O Hf O Hf O Hf O O O O O O O O Hf Hf O Hf O O O O Hf O Hf O O O O Sm O Sm O O O Sm O Sm Sm O Sm O O O Sm O O Sm O O Sm O O Sm Sm Sm O O", "tags": "101110010000011110111100011001100101111000100010100000101101001000011010121221211211122112111121122211222212222121212122112212211112111222211212111111111111111111111111111111", "positions_angstrom": [[6.816, 7.418, 11.475], [4.267, 9.809, 8.919], [2.463, 0.755, 12.362], [9.827, 3.267, 13.829], [1.24, 1.659, 13.066], [1.011, 0.326, 6.871], [6.202, 9.382, 6.998], [7.822, 0.264, 12.164], [4.406, 6.244, 7.34], [1.91, 1.123, 5.77], [3.037, 5.492, 7.731], [6.726, 3.792, 5.31], [10.164, 8.204, 6.759], [1.111, 6.343, 10.102], [9.26, 0.916, 12.598], [2.182, 9.701, 12.776], [8.283, 3.532, 11.714], [7.624, 4.59, 7.729], [2.476, 8.711, 10.396], [6.908, 10.376, 13.397], [3.702, 1.322, 13.227], [2.604, 0.744, 10.696], [8.337, 10.475, 7.989], [10.288, 6.881, 9.3], [7.386, 8.302, 9.037], [1.765, 3.904, 9.438], [8.301, 9.521, 11.232], [5.408, 3.419, 7.592], [9.9, 5.67, 8.294], [2.888, 8.486, 11.963], [5.571, 7.351, 12.468], [10.489, 1.35, 7.577], [3.357, 1.663, 6.297], [1.374, 4.844, 10.688], [8.288, 2.269, 6.657], [0.1, 4.407, 11.548], [2.587, 4.638, 11.768], [3.438, 5.144, 14.263], [7.914, 8.124, 10.551], [9.252, 4.658, 5.807], [2.946, 2.609, 7.578], [0.332, 9.541, 6.145], [4.512, 8.597, 12.201], [2.288, 4.052, 7.906], [7.985, 3.82, 6.338], [8.599, 2.178, 9.293], [7.643, 2.671, 10.528], [4.647, 9.438, 7.377], [2.759, 10.069, 9.509], [0.233, 6.815, 6.124], [1.908, 10.267, 8.096], [6.268, 4.406, 8.582], [8.918, 1.454, 7.895], [4.84, 5.424, 5.974], [9.365, 4.343, 12.596], [10.433, 8.205, 8.373], [2.445, 7.09, 12.655], [6.471, 3.665, 9.975], [7.622, 9.087, 7.652], [9.198, 7.15, 10.454], [4.16, 0.255, 6.524], [5.475, 5.844, 8.549], [10.181, 1.646, 13.675], [4.175, 7.852, 7.13], [10.364, 5.351, 6.762], [8.543, 8.26, 6.599], [1.026, 4.237, 6.905], [3.314, 5.695, 12.74], [5.965, 7.253, 14.023], [4.233, 2.712, 5.38], [7.042, 1.336, 11.206], [5.255, 3.833, 5.996], [0.635, 6.066, 19.958], [6.775, 0.764, 25.629], [7.104, 2.504, 21.535], [6.778, 4.263, 25.639], [1.524, 0.762, 25.63], [8.467, 9.553, 19.728], [2.819, 9.504, 25.261], [3.197, 2.655, 19.934], [7.18, 6.036, 21.543], [9.545, 2.512, 23.87], [5.689, 0.808, 21.97], [0.613, 2.471, 20.038], [5.744, 2.529, 19.899], [9.216, 7.764, 25.682], [6.823, 6.01, 23.678], [4.433, 4.244, 20.497], [5.692, 4.19, 22.049], [6.82, 9.513, 23.672], [1.879, 6.031, 21.562], [0.423, 0.811, 22.01], [2.985, 7.734, 21.77], [5.724, 7.722, 21.92], [6.824, 2.52, 23.676], [6.575, 0.416, 16.617], [9.753, 4.225, 20.32], [1.572, 6.008, 23.678], [2.822, 2.507, 25.263], [6.776, 7.765, 25.631], [7.121, 9.535, 21.482], [8.213, 4.295, 21.787], [8.071, 9.51, 25.256], [4.292, 9.506, 23.87], [0.158, 0.761, 24.156], [8.072, 2.51, 25.26], [4.824, 7.79, 18.272], [8.072, 6.01, 25.263], [2.82, 6.005, 25.265], [0.157, 7.76, 24.157], [3.965, 7.758, 25.688], [4.414, 0.706, 20.246], [3.97, 4.256, 25.69], [8.218, 0.734, 21.705], [5.406, 7.758, 24.16], [0.447, 7.768, 21.956], [4.294, 6.008, 23.877], [9.676, 0.811, 20.2], [1.523, 7.757, 25.633], [0.16, 4.261, 24.16], [2.995, 4.26, 21.919], [1.84, 9.473, 21.562], [9.216, 0.758, 25.681], [9.543, 9.512, 23.864], [5.904, 5.775, 19.974], [3.964, 0.752, 25.683], [1.574, 2.517, 23.676], [4.005, 0.822, 18.254], [0.474, 4.264, 21.986], [2.959, 0.74, 21.674], [4.495, 7.653, 20.246], [5.411, 4.26, 24.164], [0.512, 9.62, 20.068], [1.857, 2.504, 21.61], [2.49, 7.106, 16.795], [4.296, 2.51, 23.876], [1.57, 9.508, 23.674], [9.219, 4.259, 25.683], [5.405, 0.758, 24.158], [8.244, 7.819, 21.633], [9.781, 7.87, 20.158], [1.527, 4.26, 25.638], [8.575, 6.016, 19.916], [9.544, 6.01, 23.874], [4.761, 5.992, 12.094], [1.783, 1.822, 18.078], [6.586, 6.626, 16.6], [3.125, 9.152, 17.597], [3.233, 9.37, 19.928], [1.494, 3.181, 16.403], [9.342, 5.619, 16.248], [4.508, 6.844, 15.844], [5.801, 9.611, 19.951], [9.59, 3.122, 16.429], [2.87, 2.983, 14.67], [4.665, 9.034, 15.92], [0.675, 6.107, 17.567], [9.959, 4.279, 18.31], [10.018, 1.13, 15.184], [3.35, 5.917, 20.019], [7.792, 5.374, 17.891], [1.604, 10.463, 16.952], [8.877, 5.676, 13.27], [6.609, 8.945, 17.452], [8.348, 8.726, 16.069], [7.47, 3.458, 17.054], [10.004, 9.941, 16.838], [10.153, 7.894, 18.14], [4.556, 2.26, 15.686], [5.286, 0.276, 14.705], [8.085, 6.912, 14.908], [5.799, 2.124, 17.471], [9.947, 1.194, 18.103], [8.525, 2.569, 20.047]]}, "structure_after_r2SCAN": {"cell_angstrom": [10.5, 10.5, 31.0], "elements": "O O Si O O Si O Si Si O O O Si O O O O O O O O O O Si O O O O O Si Si O Si Si O O O O Si O O O O Si Si O Si Si Si O O Si Si O Si O O O Si O O O Si O Si O O Si O O O Si O O Hf O O O Hf O Hf O O O O O O Hf O O Hf O O O O O Hf O Hf O Hf O Hf O Hf Hf O Hf Hf Hf O Hf O O Hf O O Hf O Hf O Hf O O O O O O O O Hf Hf O Hf O O O O Hf O Hf O O O O Sm O Sm O O O Sm O Sm Sm O Sm O O O Sm O O Sm O O Sm O O Sm Sm Sm O O", "tags": "101110010000011110111100011001100101111000100010100000101101001000011010121221211211122112111121122211222212222121212122112212211112111222211212111111111111111111111111111111", "positions_angstrom": [[6.737, 7.108, 11.224], [4.267, 9.809, 8.919], [2.487, 0.858, 12.182], [9.868, 3.206, 13.635], [1.138, 1.619, 12.728], [1.011, 0.326, 6.871], [6.202, 9.382, 6.998], [7.664, 0.18, 12.112], [4.406, 6.244, 7.34], [1.91, 1.123, 5.77], [3.037, 5.492, 7.731], [6.726, 3.792, 5.31], [10.164, 8.204, 6.759], [1.094, 6.315, 10.112], [9.11, 0.842, 12.512], [2.412, 9.817, 12.732], [8.1, 3.355, 11.773], [7.624, 4.59, 7.729], [2.39, 8.754, 10.346], [6.694, 10.374, 13.307], [3.654, 1.598, 12.99], [2.622, 0.802, 10.55], [8.337, 10.475, 7.989], [10.288, 6.881, 9.3], [7.386, 8.302, 9.037], [1.857, 3.891, 9.457], [8.152, 9.325, 11.365], [5.408, 3.419, 7.592], [9.9, 5.67, 8.294], [2.923, 8.539, 11.87], [5.514, 7.19, 12.241], [10.489, 1.35, 7.577], [3.357, 1.663, 6.297], [1.25, 4.782, 10.643], [8.288, 2.269, 6.657], [-0.122, 4.181, 11.187], [2.251, 4.662, 11.947], [3.391, 5.309, 14.193], [7.863, 8.0, 10.528], [9.252, 4.658, 5.807], [2.946, 2.609, 7.578], [0.332, 9.541, 6.145], [4.551, 8.505, 11.963], [2.288, 4.052, 7.906], [7.985, 3.82, 6.338], [8.599, 2.178, 9.293], [7.554, 2.568, 10.489], [4.647, 9.438, 7.377], [2.759, 10.08, 9.461], [0.233, 6.815, 6.124], [1.908, 10.267, 8.096], [6.268, 4.406, 8.582], [8.918, 1.454, 7.895], [4.84, 5.424, 5.974], [9.3, 4.225, 12.411], [10.433, 8.205, 8.373], [2.361, 7.211, 12.602], [6.433, 3.62, 9.95], [7.622, 9.087, 7.652], [9.208, 7.128, 10.447], [4.16, 0.255, 6.524], [5.475, 5.844, 8.549], [10.156, 1.572, 13.46], [4.175, 7.852, 7.13], [10.364, 5.351, 6.762], [8.543, 8.26, 6.599], [1.026, 4.237, 6.905], [3.158, 5.789, 12.678], [5.999, 7.114, 13.757], [4.233, 2.712, 5.38], [6.949, 1.173, 11.024], [5.255, 3.833, 5.996], [1.131, 5.952, 19.663], [7.338, 0.725, 25.356], [7.632, 2.455, 21.287], [7.341, 4.224, 25.366], [2.087, 0.723, 25.357], [9.108, 9.551, 19.579], [3.383, 9.465, 24.988], [3.728, 2.692, 19.561], [7.71, 6.028, 21.324], [10.108, 2.473, 23.597], [6.247, 0.73, 21.716], [1.117, 2.491, 19.736], [6.244, 2.477, 19.691], [9.78, 7.725, 25.409], [7.386, 5.971, 23.405], [4.96, 4.21, 20.262], [6.24, 4.178, 21.788], [7.383, 9.475, 23.399], [2.382, 5.96, 21.271], [0.98, 0.734, 21.693], [3.505, 7.636, 21.534], [6.28, 7.702, 21.673], [7.387, 2.481, 23.403], [6.591, 0.747, 16.174], [10.213, 4.207, 20.084], [2.135, 5.969, 23.405], [3.385, 2.469, 24.99], [7.339, 7.726, 25.358], [7.688, 9.517, 21.23], [8.734, 4.255, 21.538], [8.634, 9.471, 24.983], [4.855, 9.467, 23.597], [0.721, 0.723, 23.883], [8.636, 2.471, 24.987], [5.078, 7.73, 18.056], [8.635, 5.972, 24.99], [3.384, 5.966, 24.992], [0.72, 7.722, 23.884], [4.528, 7.719, 25.415], [4.973, 0.643, 20.017], [4.533, 4.217, 25.417], [8.775, 0.71, 21.501], [5.969, 7.719, 23.887], [0.997, 7.754, 21.652], [4.858, 5.969, 23.604], [10.212, 0.797, 19.964], [2.087, 7.718, 25.36], [0.724, 4.222, 23.887], [3.539, 4.198, 21.666], [2.386, 9.442, 21.296], [9.78, 0.719, 25.408], [10.106, 9.473, 23.591], [6.427, 5.779, 19.72], [4.528, 0.714, 25.41], [2.138, 2.479, 23.403], [4.449, 0.625, 18.055], [1.012, 4.223, 21.728], [3.496, 0.77, 21.399], [5.006, 7.573, 20.043], [5.974, 4.221, 23.891], [1.218, 9.563, 19.62], [2.385, 2.492, 21.3], [2.675, 7.14, 16.579], [4.86, 2.471, 23.603], [2.133, 9.47, 23.401], [9.783, 4.22, 25.41], [5.969, 0.719, 23.885], [8.796, 7.811, 21.435], [10.293, 7.814, 19.906], [2.09, 4.222, 25.365], [9.096, 6.043, 19.782], [10.108, 5.972, 23.601], [4.548, 5.923, 11.879], [2.243, 1.916, 17.639], [6.869, 6.865, 16.351], [3.214, 9.065, 17.619], [3.871, 9.331, 19.872], [1.42, 3.507, 16.221], [9.525, 5.684, 15.919], [4.707, 6.809, 15.705], [6.41, 9.584, 19.632], [9.592, 3.008, 16.28], [2.597, 3.199, 14.36], [4.79, 9.036, 15.774], [0.947, 5.877, 17.14], [10.048, 4.272, 18.094], [10.21, 1.068, 14.963], [3.86, 5.85, 19.765], [8.067, 5.61, 17.734], [2.05, 10.551, 16.466], [8.962, 5.637, 12.981], [6.727, 9.177, 17.132], [8.558, 8.949, 15.781], [7.51, 3.695, 16.855], [10.389, 9.822, 16.651], [10.416, 7.761, 17.892], [4.101, 2.444, 15.765], [5.001, 0.381, 14.583], [8.275, 7.055, 14.601], [5.799, 2.377, 17.247], [10.331, 1.182, 17.849], [9.042, 2.493, 19.834]]}, "notes_on_the_results": {"known_limit": "Where our DFT code holds a lanthanide's 4f shell in the core, it uses pslibrary's PAW files with an added f projector. That projector was set by agreement with VASP, so a repeat in VASP isn't wholly independent. "}, "run_times": ["melt and quench of 2 cells with the learned potential PET-MAD, 64 runs (174 atoms): 2,109 to 6,602 s each on 4 vCPUs (AMD EPYC, Intel Xeon).", "r²SCAN relaxation in our DFT code, 126 runs (174 atoms): 210 to 1,578 s each on 16 vCPUs (AMD EPYC, Intel Xeon).", "HSE06 single point in our DFT code, 4 runs (174 atoms): 785 to 1,140 s each on 16 vCPUs (AMD EPYC, Intel Xeon)."]}